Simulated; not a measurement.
{"formula": "Ni4SnSe8", "space_group": "F-43m", "property": "band gap", "method": {"name": "HSE06, without phonons or spin–orbit coupling", "program": "dft", "known_error": "In our tests HSE06 left no gap in two magnets that are measured to have one of about 1 eV or more."}, "notes": ["The calculation keeps the crystal's symmetry, so it could miss a gap that needs orbitals or charges to order, or atoms to pair.", "The remaining notes are on the crystal's structure and ground state.", "Without a U, r²SCAN can turn an insulating sulfide or selenide with moments into a metal, as r²SCAN did GaV₄S₈ in our tests, though most such metals had no gap in HSE06 either.", "r²SCAN can give a metal moments that are too large, or that the real one lacks, and can choose the wrong order."], "caution": "The crystal's structure or ground state is in some doubt; see the notes after the results.", "values": {"band_gap_eV": 0.0, "sizes_of_the_largest_moments_within_atomic_spheres_μB": {"Ni": 1.14, "Se": 0.15}}, "structure": {"cell": {"a": 10.362}, "sites": [["Ni", "16e", 0.3823, 0.3823, 0.3823], ["Sn", "4a", 0, 0, 0], ["Se", "16e", 0.1422, 0.1422, 0.1422], ["Se", "16e", 0.6124, 0.6124, 0.6124]], "relaxed_in": "r²SCAN", "starting_structure": "a calculated one from the Alexandria database"}, "ground_state": {"method": "r²SCAN", "program": "dft", "energy_above_hull_meV_per_atom": 88, "band_gap_eV": 0.0, "band_gap_with_spin_orbit_eV": 0.0, "magnetic_order": "antiferromagnetic", "kind_of_order_is_decided_in_this_method": false}, "notes_on_the_results": {"notes": ["The remaining notes are on the crystal's structure and ground state.", "The magnetic order is undecided, since the lowest states are too close to rank with confidence.", "In its magnetic order, a distortion strains the crystal by up to 1.6% and shifts atoms by up to 0.02 Å, which is averaged out in the structure that is given."]}, "run_times": {"this_property": ["HSE06 single point with band energies, 2 runs (26 atoms, 18 k-points, bands at 7 k-points, spin-polarised): 2.1 to 3.4 min each on 32 vCPUs.", "PBEsol+U single point, 6 runs (26 atoms, 4 k-points, spin-polarised): 13 to 22 s each on 4 vCPUs (Intel Xeon), summing to 1.7 min.", "PBEsol+U search for the lowest filling of the orbitals (26 atoms, 4 k-points, spin-polarised, light settings): 4.4 min on 4 vCPUs (Intel Xeon).", "Together these used 3.3 vCPU-hours."]}}